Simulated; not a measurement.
{"title": "The residual resistivity of amorphous Cu20Al80", "composition, at.%": {"Cu": 20.0, "Al": 80.0}, "series": ["The residual resistivity of amorphous Cu–Al"], "method": "The Kubo–Greenwood formula, summed by our own script on the levels and velocities of plane-wave PAW DFT in VASP 6.6.1, in r²SCAN, PBEsol and LDA, all on structures that PBEsol relaxed at 400 eV on 2×2×2 k-points. Each method has one self-consistent run on each cell, on 8 other inequivalent k-points, at 400 eV, with a Gaussian smearing of 0.1 eV and the PBE PAW datasets Al and Cu. The runs have no spin, and no moments were tried. A periodic cell conducts perfectly by itself, so each one's conductivity, as a mean over directions, was summed with an added scattering rate η of 0.1 to 0.5 eV (a Lorentzian's half width), and fitted to 1/(ρ + aη) + cη. The result is the cells' mean ρ, and the extrapolation is our own. The atoms are at rest, so it leaves out phonons, as well as grain boundaries, surfaces, spin–orbit coupling and localisation beyond the cell.", "structures found by": "Three glasses of 140 atoms in a cube were quenched on the learned potential PET-MAD-XS, which has no spin, with every mass set to 40 u. Each random packing was held at 2400 K for 4 ps, cooled to 720 K at a fixed volume, in 20 ps, and then further at zero pressure. The learned potential PET-MAD relaxed its atoms, and PBEsol then relaxed those and its volume. That is a far faster quench than any real one, and a deposited film may be less dense, differently ordered, partly crystalline or of several phases.", "our tests": "We haven't tested the size of the glass's cell, or the speed of its quench.", "lab check": "This method missed its lab check on glasses. r²SCAN (or PBEsol, for one with moments) was off by a factor of 1.5 on average, where our limit for passing is 1.35, against the measured resistivities of 14 amorphous alloys of transition metals with Si, Al or N. It was too low for 12 of them, and sevenfold too low for the richest in Si. It also put two of Ti with Si in the wrong order, among three pairs that differ only in composition. All were of two elements, only one had N, and none had Cu, Ru, Rh, Ir, B, C, O or two transition metals.", "results": {"r²SCAN": {"the residual resistivity, in µΩ·cm": 27.5, "the same from each cell alone, µΩ·cm": [30.1, 27.1, 25.3], "the same from η of 0.2 to 0.6 eV, µΩ·cm": 30.5, "states at the Fermi level, per eV and atom": 0.36}, "PBEsol": {"the residual resistivity, in µΩ·cm": 25.0, "the same from each cell alone, µΩ·cm": [27.5, 24.7, 22.8], "the same from η of 0.2 to 0.6 eV, µΩ·cm": 27.5, "states at the Fermi level, per eV and atom": 0.38}, "LDA": {"the residual resistivity, in µΩ·cm": 24.6, "the same from each cell alone, µΩ·cm": [27.1, 24.3, 22.4], "the same from η of 0.2 to 0.6 eV, µΩ·cm": 27.0, "states at the Fermi level, per eV and atom": 0.39}}, "the methods' range, as % of their mean": 11, "each element's rough share of the states at the Fermi level within the atoms' spheres, in r²SCAN, %": {"Cu": 40, "Al": 60}, "the relaxed cells, in PBEsol": {"density, g/cm³": 3.63, "shortest and typical distance from an atom of the first element to the nearest of the second, Å": {"Cu–Cu": [2.4, 2.62], "Cu–Al": [2.38, 2.46], "Al–Al": [2.58, 2.7]}}, "the first cell": {"vectors, Å": [[13.016, 0.0, 0.0], [0.0, 13.016, 0.0], [0.0, 0.0, 13.016]], "atoms, Å": [["Al", 3.99, 1.04, 10.17], ["Al", 6.46, 3.02, 5.35], ["Al", 6.57, 5.94, 0.61], ["Al", 4.38, 9.88, 8.73], ["Al", 0.58, 7.77, 11.1], ["Al", 0.62, 0.18, 2.36], ["Al", 10.92, 7.8, 6.02], ["Al", 10.39, 4.58, 12.2], ["Al", 5.6, 12.45, 8.19], ["Al", 8.38, 9.11, 6.17], ["Al", 11.87, 4.29, 1.5], ["Al", 2.73, 12.36, 7.98], ["Al", 7.86, 2.6, 2.95], ["Al", 0.83, 7.31, 5.77], ["Al", 0.2, 11.63, 4.68], ["Al", 8.72, 5.79, 9.76], ["Al", 2.51, 0.01, 4.98], ["Al", 6.3, 6.46, 11.01], ["Al", 5.7, 7.85, 2.37], ["Al", 10.12, 7.12, 3.46], ["Al", 9.84, 9.91, 11.32], ["Al", 10.51, 8.83, 1.19], ["Al", 12.81, 8.12, 8.19], ["Al", 2.05, 10.02, 6.26], ["Al", 11.78, 6.79, 0.03], ["Al", 3.97, 9.5, 3.89], ["Al", 1.17, 9.16, 3.63], ["Al", 11.2, 0.7, 10.55], ["Al", 2.99, 3.91, 10.43], ["Al", 1.67, 11.44, 0.51], ["Al", 8.45, 9.62, 2.79], ["Al", 11.85, 10.85, 12.78], ["Al", 7.34, 0.35, 4.5], ["Al", 5.69, 3.59, 10.26], ["Al", 11.7, 5.44, 4.77], ["Al", 5.61, 9.18, 11.01], ["Al", 0.7, 2.06, 10.92], ["Al", 1.78, 2.29, 3.65], ["Al", 9.37, 11.52, 4.51], ["Al", 4.98, 0.71, 5.85], ["Al", 3.04, 8.36, 1.63], ["Al", 3.25, 6.15, 6.34], ["Al", 6.61, 11.73, 0.55], ["Al", 1.14, 2.48, 0.74], ["Al", 9.22, 2.11, 5.74], ["Al", 12.75, 6.88, 2.66], ["Al", 3.4, 6.35, 11.51], ["Al", 9.76, 8.82, 8.48], ["Al", 11.47, 4.85, 9.81], ["Al", 0.24, 4.63, 11.88], ["Al", 10.55, 3.28, 3.63], ["Al", 10.13, 4.18, 7.38], ["Al", 4.9, 2.0, 3.47], ["Al", 5.97, 12.08, 10.8], ["Al", 6.53, 5.14, 3.23], ["Al", 7.07, 1.33, 9.54], ["Al", 12.18, 3.02, 5.94], ["Al", 0.48, 0.67, 6.76], ["Al", 7.73, 10.56, 9.26], ["Al", 8.72, 12.69, 11.1], ["Al", 7.49, 3.56, 7.92], ["Al", 7.65, 4.17, 12.0], ["Al", 4.78, 8.44, 6.34], ["Al", 9.28, 2.12, 12.58], ["Al", 10.88, 7.5, 10.55], ["Al", 12.9, 0.28, 12.75], ["Al", 9.08, 4.76, 1.67], ["Al", 2.05, 2.01, 8.49], ["Al", 12.11, 10.03, 10.04], ["Al", 2.96, 8.99, 12.09], ["Al", 7.46, 7.35, 4.51], ["Al", 9.0, 6.86, 12.56], ["Al", 10.92, 12.88, 6.4], ["Al", 3.98, 5.74, 1.5], ["Al", 4.45, 4.34, 8.03], ["Al", 6.73, 10.61, 4.72], ["Al", 4.4, 7.06, 9.06], ["Al", 0.44, 8.91, 0.71], ["Al", 11.22, 9.61, 3.83], ["Al", 4.16, 10.78, 0.98], ["Al", 4.93, 12.26, 3.43], ["Al", 5.91, 3.4, 1.15], ["Al", 9.45, 1.06, 8.29], ["Al", 6.58, 1.55, 12.21], ["Al", 10.24, 11.56, 8.86], ["Al", 3.27, 0.61, 1.64], ["Al", 11.25, 1.55, 1.71], ["Al", 1.3, 4.57, 5.14], ["Al", 1.43, 6.52, 0.45], ["Al", 10.76, 11.89, 2.24], ["Al", 1.71, 9.94, 9.13], ["Al", 6.87, 8.14, 8.44], ["Al", 3.2, 2.66, 6.05], ["Al", 12.1, 1.03, 4.28], ["Al", 0.73, 12.49, 9.98], ["Al", 3.98, 4.45, 4.09], ["Al", 3.87, 2.4, 12.53], ["Al", 12.74, 11.18, 7.62], ["Al", 2.47, 6.78, 3.71], ["Al", 9.41, 3.09, 9.99], ["Al", 4.36, 11.19, 6.06], ["Al", 8.18, 11.92, 6.92], ["Al", 12.06, 2.32, 8.57], ["Al", 8.51, 6.46, 7.03], ["Al", 6.06, 5.52, 6.14], ["Al", 12.75, 5.33, 7.4], ["Al", 7.2, 8.9, 0.37], ["Al", 8.53, 0.29, 1.45], ["Al", 3.29, 11.4, 10.89], ["Al", 1.78, 6.28, 9.2], ["Al", 1.38, 4.64, 2.41], ["Al", 8.7, 4.8, 4.9], ["Cu", 10.49, 12.99, 12.86], ["Cu", 6.03, 10.25, 2.44], ["Cu", 8.21, 7.15, 1.98], ["Cu", 1.01, 10.28, 11.48], ["Cu", 6.1, 0.88, 1.63], ["Cu", 12.73, 9.48, 5.8], ["Cu", 2.43, 11.49, 2.94], ["Cu", 12.92, 10.76, 2.25], ["Cu", 7.19, 1.19, 6.98], ["Cu", 2.23, 0.45, 12.02], ["Cu", 4.99, 1.93, 8.03], ["Cu", 6.33, 10.23, 7.19], ["Cu", 10.49, 10.39, 6.47], ["Cu", 6.47, 5.72, 8.57], ["Cu", 11.82, 2.55, 12.56], ["Cu", 7.57, 10.55, 11.67], ["Cu", 2.63, 8.13, 7.73], ["Cu", 9.13, 10.92, 0.55], ["Cu", 3.43, 3.23, 1.88], ["Cu", 4.89, 6.84, 4.47], ["Cu", 4.57, 12.97, 12.58], ["Cu", 2.53, 4.44, 12.9], ["Cu", 9.66, 0.82, 3.6], ["Cu", 4.94, 7.69, 12.95], ["Cu", 2.03, 4.31, 7.5], ["Cu", 10.71, 6.54, 8.22], ["Cu", 8.17, 8.25, 10.62], ["Cu", 0.7, 4.02, 9.48]]}, "run_times": ["melting and quenching, on the learned potential PET-MAD-XS, 3 runs (140 atoms): 1,308 to 1,352 s each on 4 vCPUs (AMD EPYC).", "relaxations with the learned potential PET-MAD, and not DFT, 3 runs (140 atoms): 40 to 53 s each on 4 vCPUs (Intel Xeon).", "PBEsol relaxation, in VASP, 3 runs (140 atoms): 620 to 1,269 s each on 32 vCPUs (AMD EPYC, Intel Xeon).", "r²SCAN single point with optical matrix elements, in VASP, 3 runs (140 atoms): 708 to 1,049 s each on 32 vCPUs (AMD EPYC).", "PBEsol single point with optical matrix elements, in VASP, 3 runs (140 atoms): 332 to 579 s each on 32 vCPUs (AMD EPYC, Intel Xeon).", "LDA single point with optical matrix elements, in VASP, 3 runs (140 atoms): 307 to 581 s each on 32 vCPUs (AMD EPYC, Intel Xeon)."]}